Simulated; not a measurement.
{"formula": "LaSiBO5", "space_group": "P3_1", "property": "Seebeck coefficient against doping and temperature", "of": {"carriers": "holes"}, "method": {"name": "Boltzmann equation at a constant relaxation time, on r²SCAN's bands with spin–orbit coupling", "program": "The DFT code and BoltzTraP2 26.3.1"}, "notes": ["BoltzTraP2 interpolated the bands from 87 k-points that symmetry leaves distinct, and misses further points near the edges by about 1 meV.", "Each mass is that of one parabolic band with as many holes and the same conductivity or Seebeck coefficient.", "While one sign of carrier conducts, the coefficient depends on how the relaxation time changes with energy, and not on its length. The second set of values has scattering in proportion to the density of states, which in doped crystals missed measurements by more, nearly always falling short, and sometimes had the wrong sign.", "The highest power factor is sought among the dopings of 10¹⁷ to 10²¹ per cm³ that give the coefficient the carriers' own sign, and leave the Fermi level within 0.5 eV of the gap.", "Doping only moves the Fermi level in the static crystal's bands, which is crude at 10²¹ per cm³. Phonon drag and polarons are left out, and whether the crystal can be so doped or so heated isn't calculated.", "The remaining notes are on the crystal's structure and ground state.", "The gap in r²SCAN is typically 20 to 30% too narrow, by our tests."], "caution": "Some of these results are doubtful; see the notes after them.", "structure": {"cell": {"a": 6.89, "c": 6.738}, "sites": [["La", "3a", -0.0008, 0.4093, 0], ["Si", "3a", -0.002, 0.4135, 0.5016], ["B", "3a", 0.1011, 0.1133, 0.3123], ["O", "3a", -0.0513, 0.9476, 0.4518], ["O", "3a", 0.1348, 0.6068, 0.6611], ["O", "3a", 0.1532, 0.3465, 0.361], ["O", "3a", 0.3324, 0.1414, 0.3137], ["O", "3a", 0.5458, 0.3987, 0.6716]], "relaxed_in": "r²SCAN", "starting_structure": "a measured one from the Crystallography Open Database"}, "values": {"net_doping_per_cm3": [1e+18, 1e+19, 1e+20, 1e+21], "seebeck_coefficient_microvolt_per_K": {"300 K": [716, 518, 318, 106], "600 K": [743, 544, 345, 135], "900 K": [755, 556, 357, 147]}, "seebeck_coefficient_with_scattering_by_density_of_states_microvolt_per_K": {"300 K": [753, 555, 355, 139], "600 K": [773, 574, 375, 161], "900 K": [776, 577, 378, 164]}, "seebeck_coefficient_by_axis_microvolt_per_K": {"a": {"300 K": [706, 508, 310, 125], "600 K": [793, 596, 399, 210], "900 K": [880, 684, 487, 298]}, "c": {"300 K": [716, 518, 318, 106], "600 K": [743, 544, 345, 135], "900 K": [754, 556, 356, 146]}}, "conductivity_over_relaxation_time_1e18_per_ohm_m_s": {"300 K": [0.013, 0.13, 1.3, 13], "600 K": [0.012, 0.12, 1.2, 12], "900 K": [0.011, 0.11, 1.1, 11]}, "conductivity_over_relaxation_time_by_axis_1e18_per_ohm_m_s": {"a": {"300 K": [5e-05, 0.0005, 0.0049, 0.045], "600 K": [5.4e-05, 0.00054, 0.0055, 0.06], "900 K": [7.5e-05, 0.00075, 0.0076, 0.09]}, "c": {"300 K": [0.039, 0.39, 3.9, 38], "600 K": [0.037, 0.37, 3.7, 36], "900 K": [0.034, 0.34, 3.4, 32]}}, "fermi_level_below_the_valence_band_top_eV": {"300 K": [-0.17, -0.11, -0.05, 0.03], "600 K": [-0.37, -0.25, -0.13, 0.02], "900 K": [-0.57, -0.39, -0.21, 0.0]}, "conductivity_mass_in_electron_masses": {"300 K": [2.2, 2.2, 2.2, 2.2], "600 K": [2.3, 2.3, 2.3, 2.4], "900 K": [2.5, 2.5, 2.5, 2.6]}, "seebeck_mass_in_electron_masses": {"300 K": [5.6, 5.6, 5.5, 3.9], "600 K": [3.5, 3.4, 3.4, 2.6], "900 K": [2.5, 2.5, 2.5, 2.0]}, "highest_power_factor_over_relaxation_time_1e10_W_per_m_K2_s": {"300 K": 19, "600 K": 25, "900 K": 26}, "doping_at_that_power_factor_per_cm3": {"300 K": 4e+20, "600 K": 6e+20, "900 K": 6e+20}, "seebeck_coefficient_at_that_power_factor_microvolt_per_K": {"300 K": 187, "600 K": 190, "900 K": 195}, "gap_of_these_bands_eV": 5.14}, "ground_state": {"method": "r²SCAN", "program": "dft", "energy_above_hull_meV_per_atom": 0, "magnetic_order": "none"}, "notes_on_the_results": {"notes": ["The bands have a gap of 5.14 eV, against a gap of 5.19 eV without spin–orbit coupling. r²SCAN puts empty f bands too low and filled ones too high, so these results would be unreliable if the narrow f bands of La lay near a band edge, which this calculation doesn't tell.", "Within 0.3 eV of their top, the valence bands have maxima at Γ (one valley).", "The values without an axis are for grains of all orientations side by side. It can conduct under 5% as well in the plane of a and b as it does at best, so the coefficient there is of little use.", "The remaining notes are on the crystal's structure and ground state.", "The crystal's relaxation moved far from the starting structure."], "on_the_method": {"known_error": "In our only tests with gaps over 1 eV in r²SCAN, on three oxides and TiCoSb, whose gaps reach 2.2 eV, it fell short of all 14 measured coefficients, typically by a third."}}, "run_times": {"this_property": ["r²SCAN+SOC single point with band energies, 2 runs (24 atoms, 4×4×4 k-mesh): 37 s (bands at 28 k-points) and 1.7 min (bands at 99 k-points) on 16 vCPUs (AMD EPYC).", "BoltzTraP2, band interpolation and Boltzmann transport (24 atoms, 60 bands, 87 irreducible k-points): 9 s on 4 vCPUs (AMD EPYC).", "BoltzTraP2, band interpolation and search for valleys (24 atoms, 60 bands, 87 irreducible k-points): 4 s on 4 vCPUs (AMD EPYC).", "Together these used 38 vCPU-minutes."]}}